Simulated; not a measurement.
{"formula": "Ti2Mo2C3", "space_group": "C2/m", "property": "orbital make-up of the electronic states", "method": {"name": "r²SCAN, with Löwdin's projections of the states", "program": "our DFT code", "known_error": "In our tests on 61 crystals, our DFT code and VASP agreed within 0.05 eV on a centre and 1 point on a share nine times in ten, but another choice of orbitals often changes a share by 10 to 60% of itself, and typically moves a centre by 0.1 eV, or by 0.3 for an early metal's d and 0.7 for a metal's p."}, "notes": ["Our DFT code projects the states on free atoms' orbitals, made orthogonal by Löwdin's method, and our own script averages over energy, so counts and shares are approximate.", "A shell's centre is the mean energy of the middle 80% of its filled states, over all its element's atoms, and its marks are the means around their 10% and 90% points. Its count includes its share of the bonds, so a formally empty shell has one too.", "Energies are from the Fermi level, and states are counted down to −17 eV. A shell may have gaps between its marks, so its centre is a mean and needn't be a level. Weight in a distant band can pull a mark far out, and the centre too.", "Densities of states are of both spins, and are converged to about 5%, except beside narrow peaks and in dips. Those at the Fermi level are averaged over about 0.1 eV, so beside a steep edge they take in its tail.", "The rest of the states lies in shells that aren't named, such as most elements' outer s, or in no orbital, as between the atoms. Most metals' empty p shells aren't projected on, so their neighbours' counts and shares take in part of that weight."], "values": {"filled_shells": {"Ti 3d": {"electrons_per_atom": 2.8, "centre_eV": -3.19, "lower_mark_eV": null, "upper_mark_eV": -0.7}, "Mo 4d": {"electrons_per_atom": 5.0, "centre_eV": -3.42, "lower_mark_eV": null, "upper_mark_eV": -0.6}, "C 2p": {"electrons_per_atom": 3.2, "centre_eV": -4.37, "lower_mark_eV": -6.1, "upper_mark_eV": -2.3}}, "states_at_the_fermi_level_per_eV_per_atom": 0.35, "mean_states_per_eV_per_atom_in_ranges_from_the_fermi_level": {"−1.5 to 0 eV": 0.4, "−0.3 to 0 eV": 0.4, "0 to 0.3 eV": 0.34, "0 to 1.5 eV": 0.43}, "shares_at_the_fermi_level_percent": {"Mo 4d": 58, "Ti 3d": 26, "C 2p": 12, "the rest": 4}, "states_at_the_fermi_level_per_eV_per_atom_of_its_element": {"Ti 3d": 0.31, "Mo 4d": 0.72, "C 2p": 0.099}}, "structure": {"cell": {"a": 10.071, "b": 3.045, "c": 5.271, "beta": 101.48}, "sites": [["Ti", "4i", 0.3749, 0, 0.1232], ["Mo", "4i", 0.1329, 0, 0.363], ["C", "2a", 0, 0, 0], ["C", "4i", 0.2501, 0, 0.7542]], "relaxed_in": "r²SCAN", "starting_structure": "a calculated one, made by putting other elements into a structure from the Materials Project or the Crystallography Open Database and relaxing it with the learned potential PET-OMat"}, "ground_state": {"method": "r²SCAN", "program": "our DFT code", "energy_above_hull_meV_per_atom": 35, "magnetic_order": "none"}, "notes_on_the_results": {"notes": ["Part of Ti 3d lies far down, among the s bands, which pull its lower mark down to −8.1 eV, so that isn't given as a value.", "Part of Mo 4d lies far down, among the s bands, which pull its lower mark down to −8.1 eV, so that isn't given as a value.", "Within 1.5 eV of the Fermi level the density of states, per eV and atom and averaged over about 0.1 eV, is highest (0.65) at the upper end of that range. Within 1.5 eV of the Fermi level it is lowest (0.29) at +0.55 eV."]}, "run_times": {"this_property": ["Our DFT code, r²SCAN single point with density of states (7 atoms, 1,008 k-points, 6,292-point k-mesh for the density of states): 26 s on 16 vCPUs (AMD EPYC)."]}}